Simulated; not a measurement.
{"material": "amorphous Si₇₂Ca₁₇Y₁₁ oxynitride with 39% N", "nominal_atomic_percent": {"Ca": 6.84, "N": 23.31, "O": 36.46, "Si": 28.97, "Y": 4.43}, "how_its_cells_were_made": "The learned potential PET-MAD-S 1.6 cooled 6 melts of about 101 atoms (starting temperature 3900 to 4100 K) at 85 to 91 K/ps, with its pressure corrected to DFT's, to 45% of their starting temperature, and then to 300 K in a few ps. VASP, in r²SCAN+rVV10 without spin, then relaxed each glass's atoms and volume at 0 K. Springs kept the hot anions from pairing. So fast a quench leaves more disorder than a real glass has, and the composition may really crystallise or unmix.", "cells": 6, "density": {"method": "The volume that VASP's r²SCAN+rVV10 gave after the learned potential's quench.", "known_error": "It was 4% from the measured density (root mean square) in 45 oxide glasses and dense films.", "g_per_cm3": 3.11}, "thermal_conductivity": {"method": "Calculated by the harmonic theory of Allen and Feldman, in r²SCAN+rVV10 without spin, by our plane-wave PAW DFT code. That relaxed each cell's atoms again at its volume, to 0.003 eV/Å, and found its force constants by perturbation theory, at 500 eV and Γ. They were interpolated to 4×4×4 wavevectors, with the long-ranged forces of the Born charges. A mode's diffusivity sums its couplings to the others by the heat flux, and we gave that sum's delta function a Gaussian's standard deviation of 1.4 to 1.5 meV, which is four spacings of the lower half of the modes. The modes have Bose–Einstein statistics, and the structure is frozen at every temperature. Anharmonicity, the long free paths of sound waves, any electrons' heat and a film's interfaces are left out.", "known_error": "It usually reads low, and it failed its check on films. For about 55 bulk oxide glasses at room temperature, it gave a median 0.8 of the measured value, and 0.65 to 1.1 for eight in ten. About a quarter of those were measured as diffusivities, which we multiplied by our own heat capacities. For 19 oxide and nitride films the median was 0.8 too, but that range was 0.5 to 1.6, and it predicted the changes between one laboratory's films no better than assuming none. In–Zn and In–Ga–Zn oxides read 0.45 to 0.75, and no oxide of Hf or Zr could be checked. Other temperatures are nearly unchecked, and the cold values can be much lower still, as Si₃N₄'s was at 100 K.", "numerical_tests": "In tests on three to fourteen oxide cells each, other k-points, a higher cutoff or HSE06 moved the value at 300 K by under 2%. Twice the atoms moved Al₂O₃'s by 2%, and SiO₂'s by −1 ± 8%. VASP's force constants, with our own sum, agreed within 3% in two cells.", "at_300_k_w_per_m_k": 0.881, "its_standard_error_over_the_cells": 0.02, "by_cell_at_300_k_w_per_m_k": {"1": 0.882, "2": 0.936, "3": 0.926, "4": 0.912, "5": 0.774, "6": 0.859}, "thermal_diffusivity_at_300_k_mm2_per_s": 0.436, "by_temperature_w_per_m_k": {"100 K": 0.404, "150 K": 0.585, "200 K": 0.715, "250 K": 0.81, "300 K": 0.881, "400 K": 0.978, "500 K": 1.04, "600 K": 1.08}}, "minimum_thermal_conductivity": {"method": "Cahill and Pohl's formula, for comparison, with the speeds of sound from Voigt's averages of VASP's r²SCAN+rVV10 elastic constants. For those a learned potential proposed how the ions follow a strain.", "known_error": "For about 75 oxides and nitrides, the value at 300 K was a median 1.0 times the measured one, and 0.7 to 1.6 for eight in ten. Such cells' Young's moduli average about a fifth under the measured ones, so the speeds are probably a tenth low.", "longitudinal_and_transverse_speeds_km_per_s": [6.94, 3.9], "at_300_k_w_per_m_k": 1.2, "at_high_temperature_w_per_m_k": 1.5}, "thermodynamics": {"method": "Our harmonic sums over the same r²SCAN+rVV10 modes of our DFT code, at constant volume.", "known_error": "They weren't checked against measurements. They leave out anharmonicity, expansion, the glass transition and the configurational entropy.", "heat_capacity_j_per_g_k": {"100 K": 0.222, "150 K": 0.359, "200 K": 0.475, "250 K": 0.571, "300 K": 0.65, "400 K": 0.767, "500 K": 0.843, "600 K": 0.893}, "vibrational_entropy_at_300_k_j_per_k_and_mole_of_atoms": 14.2, "zero_point_energy_mev_per_atom": 96.1}, "vibrations": {"method": "Our sums over the same harmonic r²SCAN+rVV10 modes and Allen–Feldman diffusivities of our DFT code, with the cells pooled. A participation ratio is 1 where all atoms share a mode's energy equally.", "known_error": "They weren't checked against measurements. In four cells of various glasses, VASP's wavenumbers agreed within about 5 cm⁻¹ (root mean square). So small a cell describes the lowest band poorly, and overstates a localised mode's participation ratio.", "columns": ["per cent of the modes", "their mean diffusivity in mm²/s", "per cent of the conductivity at 300 K", "their mean participation ratio at Γ", "per cent of the infrared intensity at Γ, by the Born charges of every cell"], "by_wavenumber_per_cm": {"0 to 100": [4.3, 0.88, 13.9, 0.21, 0.6], "100 to 200": [13.2, 0.579, 26.8, 0.31, 2.5], "200 to 300": [13.5, 0.473, 20.8, 0.42, 3.6], "300 to 400": [13.1, 0.413, 15.8, 0.46, 5.1], "400 to 500": [11.8, 0.359, 10.7, 0.43, 8.4], "500 to 600": [8.0, 0.281, 4.8, 0.37, 6.7], "600 to 700": [6.2, 0.199, 2.1, 0.28, 4.7], "700 to 800": [6.2, 0.161, 1.4, 0.23, 9.4], "800 to 900": [7.2, 0.169, 1.3, 0.19, 20.2], "900 to 1000": [7.3, 0.212, 1.3, 0.19, 21.2], "1000 to 1100": [5.9, 0.219, 0.8, 0.16, 10.6], "1100 to 1200": [3.0, 0.187, 0.3, 0.07, 6.1], "1200 to 1300": [0.4, 0.044, 0.0, 0.02, 0.8]}}, "dielectric_response": {"method": "Perturbation theory in r²SCAN+rVV10 by our DFT code, on a shifted 2×2×2 mesh, with the ions' part from the harmonic modes at Γ. One soft mode can dominate that part in a cell, so these are medians over every cell.", "known_error": "These weren't themselves checked against measurements. In 356 oxide cells both constants were a median 2% above those of a method in VASP, whose static constant erred by about 25% against measured oxides. That one was 1.6 to 1.8 times too high for five of nine films with much La or Zr, and only 0.4 to 0.6 of the four highest measured constants, those of Nb₂O₅, SrTa₂O₆, LaLuO₃ and a bismuth borate.", "electronic_dielectric_constant": 3.23, "static_dielectric_constant": 9.01, "mean_born_charges_e": {"Ca": 2.43, "N": -2.27, "O": -1.94, "Si": 3.17, "Y": 3.62}}, "run_times": ["r²SCAN+rVV10 relaxation, perturbation theory with a field and Allen–Feldman sums in our DFT code, 6 runs (99 to 102 atoms): 379 to 517 s each on 16 vCPUs (AMD EPYC, Intel Xeon)."]}